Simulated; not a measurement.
{"formula": "KMnPO3F3", "space_group": "P2_1/c", "property": "electric field gradients and quadrupole couplings", "method": {"name": "r²SCAN+U (U = 1.7 eV on Mn)", "program": "dft", "known_error": "In our tests on 74 crystals, none a known magnet or with a U, 83 quadrupole couplings lay typically 10% from the measured ones, but small ones can be far off, and in four salts with nearly degenerate d orbitals Fe's Mössbauer splittings were mostly 1.6 to 3 times too large."}, "notes": ["The gradients are for atoms at rest. Vzz is the tensor's principal value of largest size. A coupling is the size of eQVzz/h, for the isotope's tabulated quadrupole moment Q (Stone, IAEA, INDC(NDS)-0833, 2021). A site's number counts its element's sites in the structure's order.", "The gradients are those of the magnetic state, whose order, uneven filling of the orbitals or slight distortion can give a site a gradient or an asymmetry that the structure's symmetry forbids. Where it makes a site's atoms differ, the largest is given. An NQR line leaves out the hyperfine field of that order, which would split it.", "The remaining notes are on the crystal's structure and ground state.", "In our tests on oxides, the gap in r²SCAN with a U missed measured ones by 0.5 eV on average, and was about as often too wide as too narrow.", "r²SCAN+U can choose the wrong magnetic order, or give one to a crystal that really has none."], "caution": "The crystal's structure or ground state is in some doubt; see the notes after the results.", "structure": {"cell": {"a": 5.415, "b": 12.513, "c": 7.751, "beta": 114.62}, "sites": [["K", "4e", 0.1523, 0.2003, 0.69], ["Mn", "2a", 0, 0, 0], ["Mn", "2d", 0.5, 0, 0.5], ["P", "4e", 0.3712, 0.6075, 0.3141], ["O", "4e", 0.1816, 0.6052, 0.4133], ["O", "4e", 0.3013, 0.5248, 0.1568], ["O", "4e", 0.333, 0.1152, 0.0542], ["F", "4e", 0.1661, 0.5562, 0.7443], ["F", "4e", 0.2931, 0.7186, 0.2071], ["F", "4e", 0.3621, 0.1356, 0.455]], "relaxed_in": "r²SCAN+U (U = 1.7 eV on Mn)", "starting_structure": "a measured one from the Crystallography Open Database"}, "values": {"sites": {"K": {"Vzz_1e21_V_per_m2": 1.69, "asymmetry": 0.58, "isotope": "39K", "quadrupole_coupling_size_MHz": 2.46, "highest_NQR_line_MHz": 1.3}, "Mn1": {"Vzz_1e21_V_per_m2": -5.09, "asymmetry": 0.6, "Vzz_axis": "at 87° to its shortest bond (to F)", "isotope": "55Mn", "quadrupole_coupling_size_MHz": 40.6, "highest_NQR_line_MHz": 11.5}, "Mn2": {"Vzz_1e21_V_per_m2": -1.74, "asymmetry": 0.19, "Vzz_axis": "at 90° to its shortest bond (to F)", "isotope": "55Mn", "quadrupole_coupling_size_MHz": 13.9, "highest_NQR_line_MHz": 4.14}, "P": {"Vzz_1e21_V_per_m2": 7.33, "asymmetry": 0.23}, "O1": {"Vzz_1e21_V_per_m2": 10.2, "asymmetry": 0.49, "isotope": "17O", "quadrupole_coupling_size_MHz": 6.32, "highest_NQR_line_MHz": 1.82}, "O2": {"Vzz_1e21_V_per_m2": 9.36, "asymmetry": 0.35, "isotope": "17O", "quadrupole_coupling_size_MHz": 5.8, "highest_NQR_line_MHz": 1.7}, "O3": {"Vzz_1e21_V_per_m2": 8.61, "asymmetry": 0.26, "isotope": "17O", "quadrupole_coupling_size_MHz": 5.33, "highest_NQR_line_MHz": 1.58}, "F1": {"Vzz_1e21_V_per_m2": 11.7, "asymmetry": 0.39}, "F2": {"Vzz_1e21_V_per_m2": 16.4, "asymmetry": 0.05}, "F3": {"Vzz_1e21_V_per_m2": 11.0, "asymmetry": 0.02}}}, "ground_state": {"method": "r²SCAN+U", "program": "dft", "energy_above_hull_meV_per_atom": 0, "magnetic_order": "ferromagnetic", "kind_of_order_is_decided_in_this_method": false}, "notes_on_the_results": {"notes": ["By Löwdin's projections, Mn1's d orbitals hold 4.89 electrons, and dxy + dx²−y² − (dxz + dyz)/2 − dz² is −0.48, with z along the axis of Vzz; Mn2's d orbitals hold 4.90 electrons, and dxy + dx²−y² − (dxz + dyz)/2 − dz² is −0.42, with z along the axis of Vzz. These counts move charge from anions to cations, so they compare only between sites with like neighbours, and to about 0.03 electron. A positive imbalance makes Vzz more positive, but uneven p orbitals, which aren't counted, often outweigh it.", "The remaining notes are on the crystal's structure and ground state.", "The magnetic order is undecided, since the lowest states are too close to rank with confidence.", "The electrons with a U may settle in several states, and this is the lowest that a search found in this cell."]}, "run_times": {"this_property": ["r²SCAN+U single point with electric field gradients (36 atoms, 96 k-points, spin-polarised): 79 s on 16 vCPUs (AMD EPYC).", "r²SCAN+U single point (36 atoms, 96 k-points, spin-polarised): 2.7 min on 16 vCPUs (AMD EPYC).", "Together these used 64 vCPU-minutes."]}}